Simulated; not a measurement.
{"formula": "Sr4Se3S", "space_group": "R-3m", "property": "point defect", "of": {"defect": "N on Se's site", "site": ["Se", "6c", 0, 0, 0.2486]}, "method": {"name": "HSE06 supercell at one k-point, with the atoms held where r²SCAN+rVV10 left them after a search in PBEsol, and corrected for its size", "program": "VASP 6.6.1, with our DFT code for the band gap and the permittivities, and pydefect 0.10.1 for the correction"}, "notes": ["Charges from +1 to −1 were calculated, in a supercell of 56 atoms whose images lie 11.6 Å apart. There, at one mean-value k-point, away from Γ, VASP relaxed eleven defect structures with PBEsol, and then, with r²SCAN+rVV10, the best at each charge that the defect held. A relaxation stops, often at its first step in the second functional, once it is predicted to gain under 4 meV more in the first or 8 meV in the second, and that gain is counted. One that runs out of steps may have up to 50 meV left. The size correction (after Kumagai and Oba) uses a static permittivity of 10.2. Of two sites it is on the one that is lowest at a charge of −1, by 0.02 eV in PBEsol. Its other charges were started only there, and on another site its levels may differ.", "Each charge's spin was chosen at a k-point that splits degenerate levels, and in PBEsol unless another came close there, so a higher one may be the true one. Only the nearest neighbours are listed, so longer bonds may be left out.", "The remaining notes are on the crystal's structure and ground state.", "The gap in r²SCAN+rVV10 is typically 20 to 30% too narrow, by our tests."], "caution": "Some of these results are doubtful; see the notes after them.", "values": {"host_band_gap_eV": 3.09, "stable_charges": [1, 0, -1], "transition_levels": [{"charges": "+1/0", "above_valence_band_eV": 0.67, "below_conduction_band_eV": 2.43}, {"charges": "0/-1", "above_valence_band_eV": 1.48, "below_conduction_band_eV": 1.61}]}, "structure": {"cell": {"a": 4.373, "c": 42.869}, "sites": [["Sr", "6c", 0, 0, 0.127], ["Sr", "6c", 0, 0, 0.3757], ["Se", "3a", 0, 0, 0], ["Se", "6c", 0, 0, 0.2486], ["S", "3b", 0, 0, 0.5]], "relaxed_in": "r²SCAN+rVV10", "starting_structure": "a calculated one from the Materials Project"}, "ground_state": {"method": "r²SCAN+rVV10", "program": "our DFT code", "energy_above_hull_meV_per_atom": 4, "magnetic_order": "none"}, "notes_on_the_results": {"notes": ["VASP then ran HSE06 on three of the defect's structures and on the perfect cell, with the atoms held. Those are the states that were stable in r²SCAN or might become so, and the hybrid hasn't tested any other charge. The valence-band top is the perfect cell's highest level, moved by r²SCAN's step from its k-point to the true top, and the gap of 3.1 eV is HSE06's by our DFT code.", "As the Fermi level rises through the gap, the defect's charge goes from +1 to 0, then −1. (+1/0) lies 0.67 eV above the valence-band top and 2.43 eV below the conduction-band bottom. (0/−1) lies 1.48 eV above the valence-band top and 1.61 eV below the conduction-band bottom.", "Counting from the valence-band top, the study from r²SCAN+rVV10's energies, in the same gap, has (+1/0) at 0.49 eV; (0/−1) at 1.40 eV.", "At a charge of −1, it has 6 Sr at 2.73 to 2.77 Å, where Se had 6 Sr at 3.11 Å. At a charge of 0, with one unpaired electron and 92% of the atoms' spin on one N, it has 6 Sr at 2.90 to 2.94 Å, where Se had 6 Sr at 3.11 Å. At a charge of +1, with two unpaired electrons and 94% of the atoms' spin on one N, it has 6 Sr at 3.09 to 3.18 Å, where Se had 6 Sr at 3.11 Å.", "HSE06 often makes so wide a gap too narrow, by a few tenths of an eV or, in the widest, by over 2 eV, so levels may lie further from one edge or both than is given, and one just inside the true gap may be missed."], "on_the_method": {"known_error": "Only two deep acceptors' levels were checked, which were 0.06 and 0.13 eV deeper than measured."}}, "run_times": {"this_property": ["Our DFT code, r²SCAN single point, 2 runs (8 atoms): 5 s (49 k-points) and 12 s (196 k-points) on 4 vCPUs (AMD EPYC).", "Our DFT code, r²SCAN single point with band energies, 2 runs (8 atoms, 49 k-points): 9 s (bands at 9 k-points) and 11 s (bands at 41 k-points) on 4 vCPUs (AMD EPYC).", "Our DFT code, HSE06 single point with band energies (8 atoms, 49 k-points, bands at 1 k-point): 26 s on 16 vCPUs (AMD EPYC).", "Our DFT code, r²SCAN single point with band energies (8 atoms, 100 k-points, bands at 4 k-points): 16 s on 4 vCPUs (Intel Xeon).", "Our DFT code, r²SCAN DFPT Γ-point phonons, permittivity and Born charges with their ground state (8 atoms, 49 k-points, further k-points of its own for the field's response): 14 s on 16 vCPUs (AMD EPYC).", "pydefect, finite-size charge corrections, 12 runs: 2 to 3 s each on 4 vCPUs, summing to 29 s.", "Its runs, timed or not, include those on the perfect crystal, and the semilocal search for the defect's structures."]}}